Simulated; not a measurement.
{"formula": "MnNi6Ir", "space_group": "P4/mmm", "property": "orbital make-up of the electronic states", "method": {"name": "r²SCAN, with Löwdin's projections of the states", "program": "our DFT code", "known_error": "In our tests on 61 crystals, our DFT code and VASP agreed within 0.05 eV on a centre and 1 point on a share nine times in ten, but another choice of orbitals often changes a share by 10 to 60% of itself, and typically moves a centre by 0.1 eV, or by 0.3 for an early metal's d and 0.7 for a metal's p."}, "notes": ["Our DFT code projects the states on free atoms' orbitals, made orthogonal by Löwdin's method, and our own script averages over energy, so counts and shares are approximate.", "A shell's centre is the mean energy of the middle 80% of its filled states, over all its element's atoms, and its marks are the means around their 10% and 90% points. Its count includes its share of the bonds, so a formally empty shell has one too.", "Energies are from the Fermi level, and states are counted down to −12 eV. A shell may have gaps between its marks, so its centre is a mean and needn't be a level. Weight in a distant band can pull a mark far out, and the centre too.", "Densities of states are of both spins, and are converged to about 5%, except beside narrow peaks and in dips. Those at the Fermi level are averaged over about 0.1 eV, so beside a steep edge they take in its tail.", "The rest of the states lies in shells that aren't named, such as most elements' outer s, or in no orbital, as between the atoms. Most metals' empty p shells aren't projected on, so their neighbours' counts and shares take in part of that weight.", "These states are calculated without spin–orbit coupling, which would split Ir 5d.", "The remaining notes are on the crystal's structure and ground state.", "The magnetic orders were compared without spin–orbit coupling, which is strong on Ir, and can change which is lowest.", "r²SCAN can give a metal moments that are too large, or that the real one lacks, and can choose the wrong order."], "values": {"filled_shells": {"Mn 3d": {"electrons_per_atom": 5.7, "centre_eV": -2.8, "lower_mark_eV": -4.8, "upper_mark_eV": -1.1}, "Ni 3d": {"electrons_per_atom": 8.8, "centre_eV": -2.43, "lower_mark_eV": -4.5, "upper_mark_eV": -0.9}, "Ir 5d": {"electrons_per_atom": 8.0, "centre_eV": -3.88, "lower_mark_eV": -5.9, "upper_mark_eV": -0.9}}, "states_at_the_fermi_level_per_eV_per_atom": 0.97, "mean_states_per_eV_per_atom_in_ranges_from_the_fermi_level": {"−1.5 to 0 eV": 1.37, "−0.3 to 0 eV": 0.65, "0 to 0.3 eV": 1.18, "0 to 1.5 eV": 0.67}, "shares_at_the_fermi_level_percent": {"Ni 3d": 71, "Ir 5d": 16, "Mn 3d": 3, "the rest": 10}, "states_at_the_fermi_level_per_eV_per_atom_of_its_element": {"Mn 3d": 0.2, "Ni 3d": 0.91, "Ir 5d": 1.26}}, "structure": {"cell": {"a": 5.046, "c": 3.615}, "sites": [["Mn", "1a", 0, 0, 0], ["Ni", "2f", 0, 0.5, 0], ["Ni", "4k", 0.2512, 0.2512, 0.5], ["Ir", "1c", 0.5, 0.5, 0]], "relaxed_in": "r²SCAN", "starting_structure": "a calculated one from the Alexandria database"}, "ground_state": {"method": "r²SCAN", "program": "our DFT code", "energy_above_hull_meV_per_atom": 31, "magnetic_order": "ferromagnetic"}, "notes_on_the_results": {"notes": ["Within 1.5 eV of the Fermi level the density of states, per eV and atom and averaged over about 0.1 eV, is highest (2.90) at the lower end of that range. Within 1.5 eV of the Fermi level it is lowest (0.32) at +0.85 eV."]}, "run_times": {"this_property": ["Our DFT code, r²SCAN single point with density of states (8 atoms, 490 k-points, 3,042-point k-mesh for the density of states, spin-polarised): 83 s on 16 vCPUs (Intel Xeon)."]}}